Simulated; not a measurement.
{"formula": "Sc3C2", "space_group": "R-3c", "property": "magnetic ground state among collinear orders", "method": {"name": "r²SCAN", "program": "dft", "known_error": "On metals with no moment on V to Ni or in an f shell in our tests, it told rightly whether a magnet has a net moment or is an antiferromagnet in 4 of 7, gave moments to 7 of 18 that have no magnetic order, and made weak magnets' moments several times too large. Its competing phases and elements may have used any of our builds. Put on one zero, their energies agreed within 0.13 meV per atom in nine of ten, but about one magnetic run in fifty ended in another state."}, "notes": ["The moments are spins alone, and a site's is that within a sphere whose radius is about 0.4 of its atom's shortest bond.", "The polarisation is averaged over about 0.1 eV."], "caution": "Some of these results are doubtful; see the notes after them.", "values": {"magnetic_order": "ferromagnetic", "kind_of_order_is_decided_in_this_method": false, "net_moment_μB_per_formula_unit": 0.75, "magnetisation_T": 0.11, "site_moments_μB": {"Sc": 0.09}, "spin_polarisation_at_fermi_level_percent": 27, "list_of_orders": [{"order": "parallel spins", "energy_meV_per_magnetic_atom": 0}, {"order": "no moments", "energy_meV_per_magnetic_atom": 3.7}]}, "structure": {"cell": {"a": 5.719, "c": 16.168}, "sites": [["Sc", "18e", 0.3105, 0, 0.25], ["C", "12c", 0, 0, 0.1544]], "relaxed_in": "r²SCAN", "starting_structure": "a calculated one from the Alexandria database"}, "ground_state": {"method": "r²SCAN", "program": "dft", "energy_above_hull_meV_per_atom": 74}, "notes_on_the_results": {"notes": ["By their coarse meshes of k-points, the list's energies can be several meV off.", "Another structure of this formula, one from Alexandria in space group P-3m1, lies 48 meV per atom below the crystal.", "The magnetic order is undecided, since the lowest states are too close to rank with confidence. One of them has no moments, and the values are for another. DFT often gives a metal weak moments that the real one lacks, so this one's may not be real.", "This is the lowest state found from seven collinear starts. The list's distances and energies, per Sc, are from rougher runs with fewer k-points, on the structure relaxed from parallel spins. With the two compared states relaxed and with the full k-points, the best other state lies 2.8 meV per Sc higher.", "It isn't a half-metal: the minority spin has a gap of 0.86 eV, but the Fermi level lies 0.23 eV above it."]}}